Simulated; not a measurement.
{"formula": "AgGaS2", "space_group": "I-42d", "property": "vacancy", "of": {"defect": "Ga vacancy", "charge": 0}, "method": {"name": "r²SCAN supercell, relaxed in a fixed cell", "program": "dft", "known_error": "In 25 pure metals the vacancy's energy was 0.3 eV from the measured one on average and up to 1.1 eV off, and five vacancies other than O's in compounds with a gap were 0.2 to 1.1 eV too low; no alloy or metallic compound was checked, and of magnetic compounds only two oxides, whose O vacancies were 0.3 and 0.9 eV too high."}, "notes": ["Those differ slightly, which adds to the error of any difference between the runs, and can by itself fail a check.", "It is in a supercell of 64 atoms that repeats every 11.5 Å.", "In the compound the chemical potential of Ga is at most its element's, and wherever it is lower, the vacancy costs less by as much.", "Only the neutral defect was calculated, though in a crystal with a gap a charged one may cost less.", "The remaining notes are on the crystal's structure and ground state.", "r²SCAN puts Cu's and Ag's filled d levels too high, so such a compound's gap is typically 0.6 to 1.1 eV too narrow, and can close."], "values": {"formation_energy_with_its_atom_put_in_its_element_eV": 4.84, "the_same_with_no_atom_moved_eV": 5.38, "element_as": "α-Ga (space group Cmce)", "change_of_net_moment_muB": 1.0}, "structure": {"cell": {"a": 5.756, "c": 10.391}, "sites": [["Ag", "4a", 0, 0, 0], ["Ga", "4b", 0, 0, 0.5], ["S", "8d", 0.2893, 0.25, 0.125]], "relaxed_in": "r²SCAN", "starting_structure": "a measured one from the Crystallography Open Database"}, "ground_state": {"method": "r²SCAN", "program": "dft", "energy_above_hull_meV_per_atom": 0, "magnetic_order": "none"}, "notes_on_the_results": {"notes": ["Relaxing moves the nearest atoms: 4 S by between 0.61 Å inwards and 0.05 Å outwards. The only distance that shortens by 0.4 Å or more, to under 3.6 Å, is S–S, from 3.76 to 2.13 Å.", "The crystal's gap in r²SCAN is 1.57 eV, and the vacancy leaves 1.0 empty states about 0.2 eV above the valence band.", "A learned potential (PET-OMat) gave DFT its first guess. It also pushed the atoms around this vacancy to look for other minima, and the lowest that it reached in that way led DFT to the form that counts. Such a search can miss a still lower one. Two further starting structures for DFT had a new bond between two of the vacancy's anions. Those gave no clearly lower form. Also relaxed: the same site from its first guess, 0.21 eV higher (its largest move is Ag's 0.18 Å); the same site from a starting structure with bonded anions, 0.28 eV higher (its largest move is Ag's 2.03 Å and its shortest new contact is S–S at 2.09 Å)."]}, "run_times": {"this_property": ["The learned potential PET-OMat, relaxations of a supercell with a vacancy (63 atoms, 1 defect position): 37 s on 16 vCPUs (Intel Xeon).", "r²SCAN relaxation in a fixed cell, 9 runs (9 k-points): from 35 s (63 atoms, 5 steps) to 2.3 min (63 atoms, 15 steps) on 16 vCPUs (AMD EPYC), summing to 11 min.", "r²SCAN single point, 11 runs (63 atoms, spin-polarised): from 35 s to 1.8 min (both of those: 9 k-points) on 16 vCPUs (AMD EPYC), summing to 12 min.", "r²SCAN single point, 2 runs (8 atoms): 8 s (72 k-points) and 10 s (128 k-points) on 4 vCPUs (AMD EPYC).", "r²SCAN single point (63 atoms, 9 k-points, spin-polarised): 3.8 min on 16 vCPUs (AMD EPYC).", "Together these used 7.5 vCPU-hours.", "Its runs, timed or not, include those on the perfect crystal, but not any shared ones behind its element's energy."]}}